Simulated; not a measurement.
{"formula": "SrPdAgSb2", "space_group": "I-4m2", "property": "plasma frequency and Fermi velocity", "method": {"name": "r²SCAN+rVV10", "program": "The DFT code and BoltzTraP2 26.3.1", "known_error": "In our tests on 28 metals, its plasma frequencies missed the measured ones by 13% in the median and were mostly too high, most of all in the magnets Fe and FeSn, at 1.7 and 2.6 times the measured."}, "notes": ["BoltzTraP2 interpolated the bands from 153 irreducible k-points. The sums over the Fermi surface are at 300 K, without spin–orbit coupling. The plasma frequency is Drude's, unscreened. All electrons are taken to have one mean free path λ, which isn't calculated. Correlations that make electrons heavier are left out."], "structure": {"cell": {"a": 4.609, "c": 11.522}, "sites": [["Sr", "2a", 0, 0, 0], ["Pd", "2c", 0, 0.5, 0.25], ["Ag", "2d", 0, 0.5, 0.75], ["Sb", "4e", 0, 0, 0.3768]], "relaxed_in": "r²SCAN+rVV10", "starting_structure": "a calculated one from the Alexandria database"}, "values": {"plasma_frequency_eV": 4.16, "rms_fermi_velocity_1e5_m_per_s": 8.02, "resistivity_times_mean_free_path_1e-16_ohm_m2": 23.3, "lowest_plasma_frequency_eV": 4.14, "highest_plasma_frequency_eV": 4.17, "resistivity_times_mean_free_path_along_best_axis_1e-16_ohm_m2": 22.6, "resistivity_times_mean_free_path_along_worst_axis_1e-16_ohm_m2": 23.7}, "ground_state": {"method": "r²SCAN+rVV10", "program": "dft", "energy_above_hull_meV_per_atom": 68, "magnetic_order": "none"}, "notes_on_the_results": {"notes": ["The plasma frequency is 4.17 eV in the ab plane and 4.14 along c, with a root mean square of 4.16. On their own k-mesh, these sums have 0.25 states per eV and atom at the Fermi level.", "The resistivity times λ is 23.7 × 10⁻¹⁶ Ω m² in the ab plane and 22.6 along c, with a harmonic mean of 23.3."]}, "run_times": {"this_property": ["r²SCAN+rVV10 single point with band energies, 2 runs (5 atoms, 400 k-points): 18 s (bands at 65 k-points) and 47 s (bands at 153 k-points) on 4 vCPUs (Intel Xeon).", "r²SCAN+rVV10 single point with band energies (5 atoms, 400 k-points, bands at 320 k-points): 9 s on 16 vCPUs (AMD EPYC).", "BoltzTraP2, band interpolation and Boltzmann transport, 2 runs (5 atoms, 3 bands): 4 s (153 irreducible k-points) and 5 s (65 irreducible k-points) on 4 vCPUs (AMD EPYC).", "Together these used 7.3 vCPU-minutes."]}}